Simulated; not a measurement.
{"formula": "Cs4ZrO4", "space_group": "P2_1/c", "property": "phonon spectrum", "method": {"name": "harmonic phonons by finite displacements in r²SCAN+rVV10", "program": "The DFT code for the forces and phonopy 4.13 for the interpolation, with our own scripts for the force constants and sums", "known_error": "In our tests of r²SCAN on insulators without moments, the highest optical frequency at Γ, without any longitudinal shift, was typically 1.3% from the measured one (91 crystals) and the entropy at 298 K 1.2% (62), with nine in ten within about 6 and 4%, but one soft polar mode was 30% too low."}, "notes": ["The force constants are from frozen waves at 8 distinct wavevectors, on a superlattice that is at least 14 Å across.", "The LO–TO splitting is from Born charges and ε∞ found by perturbation theory with r²SCAN.", "The sums over the modes are given whether or not the crystal survives to each temperature, and leave out anharmonicity and thermal expansion.", "An instability between the calculated wavevectors could be missed, as could a weak one to a uniform strain.", "The Debye temperature is that of a Debye spectrum with the same mean frequency, and can lie far from the usual one, which rests on the sound waves.", "The dispersion's lines are in the reciprocal axes of the conventional cell, and run from Γ up to the wave that doubles the primitive cell. A point with * is interpolated, which is least sure for the lowest branches, and can make a real mode imaginary. At ζ = 0 the longitudinal modes have their shift for that direction. Only the lowest and the highest modes are listed, and … stands for the rest.", "Wavevectors q are in the reciprocal axes of the conventional cell.", "The remaining notes are on the crystal's structure and ground state.", "The gap in r²SCAN+rVV10 is typically 20 to 30% too narrow, by our tests."], "values": {"has_imaginary_modes": false, "highest_frequency_cm-1": 689, "optical_frequencies_at_gamma_cm-1": [22, 23, 24, 26, 33, 38, 41, 42, 43, 44, 47, 47, 49, 50, 50, 50, 53, 54, 55, 57, 57, 60, 61, 61, 62, 62, 65, 66, 68, 68, 69, 72, 73, 73, 77, 79, 80, 82, 84, 86, 87, 88, 89, 97, 100, 106, 107, 109, 109, 111, 118, 119, 119, 119, 129, 129, 132, 133, 133, 135, 142, 142, 145, 153, 156, 165, 170, 170, 172, 238, 243, 246, 248, 251, 252, 256, 258, 258, 258, 261, 268, 269, 272, 274, 281, 289, 296, 298, 305, 562, 562, 563, 563, 565, 566, 566, 567, 574, 609, 619, 625, 687, 687, 688, 688], "frequencies_at_zone_boundary_cm-1": {"q = (0, 1/2, 0)": [10, 10, 13, 13, 24, 24, 34, 34, 37, 37, 37, 37, 44, 44, 48, 48, 51, 51, 52, 52, 55, 55, 57, 57, 60, 60, 62, 62, 63, 63, 69, 69, 71, 71, 73, 73, 76, 76, 79, 79, 80, 80, 87, 87, 88, 88, 99, 99, 107, 107, 109, 109, 117, 117, 119, 119, 129, 129, 133, 133, 134, 134, 139, 139, 151, 151, 155, 155, 167, 167, 172, 172, 243, 243, 247, 247, 252, 252, 258, 258, 260, 260, 267, 267, 274, 274, 276, 276, 292, 292, 304, 304, 562, 562, 563, 563, 565, 565, 567, 567, 613, 613, 630, 630, 687, 687, 688, 688], "q = (1/2, 0, 0)": [17, 28, 31, 32, 34, 35, 36, 37, 40, 44, 46, 47, 47, 47, 48, 50, 50, 51, 52, 54, 56, 57, 58, 59, 60, 62, 63, 64, 67, 68, 71, 72, 73, 74, 75, 76, 77, 77, 79, 81, 83, 83, 85, 88, 88, 91, 93, 96, 106, 108, 109, 109, 111, 117, 118, 120, 124, 127, 129, 131, 131, 133, 135, 136, 142, 143, 153, 154, 156, 158, 160, 160, 238, 241, 245, 245, 250, 252, 253, 255, 261, 263, 263, 268, 281, 284, 286, 286, 287, 294, 300, 312, 563, 565, 568, 570, 571, 572, 581, 582, 590, 593, 625, 625, 686, 687, 687, 687], "q = (0, 0, 1/2)": [24, 24, 33, 33, 38, 38, 42, 42, 43, 43, 45, 45, 47, 47, 50, 50, 54, 54, 54, 54, 59, 59, 60, 60, 62, 62, 65, 65, 66, 66, 70, 70, 73, 73, 77, 77, 78, 78, 80, 80, 81, 81, 86, 86, 87, 87, 92, 92, 107, 107, 110, 110, 114, 114, 116, 116, 123, 123, 128, 128, 132, 132, 135, 135, 145, 145, 156, 156, 157, 157, 168, 168, 240, 240, 243, 243, 246, 246, 252, 252, 268, 268, 274, 274, 280, 280, 285, 285, 290, 290, 301, 301, 562, 562, 568, 568, 572, 572, 584, 584, 598, 598, 614, 614, 686, 686, 687, 687], "q = (0, 1/2, 1/2)": [25, 25, 33, 33, 39, 39, 40, 40, 42, 42, 44, 44, 48, 48, 51, 51, 53, 53, 56, 56, 58, 58, 60, 60, 61, 61, 65, 65, 67, 67, 71, 71, 72, 72, 75, 75, 78, 78, 80, 80, 82, 82, 84, 84, 89, 89, 91, 91, 107, 107, 109, 109, 115, 115, 116, 116, 125, 125, 127, 127, 132, 132, 135, 135, 145, 145, 155, 155, 158, 158, 167, 167, 240, 240, 242, 242, 248, 248, 251, 251, 268, 268, 272, 272, 281, 281, 284, 284, 292, 292, 300, 300, 563, 563, 569, 569, 572, 572, 582, 582, 600, 600, 614, 614, 686, 686, 687, 687], "q = (1/2, 1/2, 0)": [26, 26, 30, 30, 32, 32, 38, 38, 43, 43, 45, 45, 47, 47, 50, 50, 52, 52, 52, 52, 56, 56, 59, 59, 61, 61, 64, 64, 65, 65, 71, 71, 74, 74, 75, 75, 77, 77, 81, 81, 83, 83, 86, 86, 88, 88, 96, 96, 106, 106, 110, 110, 113, 113, 119, 119, 124, 124, 129, 129, 133, 133, 136, 136, 143, 143, 154, 154, 157, 157, 160, 160, 241, 241, 242, 242, 251, 251, 255, 255, 262, 262, 266, 266, 284, 284, 285, 285, 289, 289, 308, 308, 564, 564, 570, 570, 572, 572, 580, 580, 592, 592, 625, 625, 686, 686, 687, 687], "q = (1/2, 0, 1/2)": [30, 30, 35, 35, 37, 37, 39, 39, 42, 42, 45, 45, 47, 47, 48, 48, 48, 48, 50, 50, 53, 53, 57, 57, 60, 60, 65, 65, 66, 66, 68, 68, 71, 71, 73, 73, 76, 76, 79, 79, 80, 80, 85, 85, 88, 88, 100, 100, 106, 106, 111, 111, 114, 114, 120, 120, 122, 122, 126, 126, 132, 132, 141, 141, 143, 143, 147, 147, 151, 151, 153, 153, 237, 237, 243, 243, 246, 246, 261, 261, 264, 264, 270, 270, 279, 279, 294, 294, 302, 302, 304, 304, 570, 570, 573, 573, 575, 575, 578, 578, 590, 590, 612, 612, 687, 687, 688, 688], "q = (1/2, 1/2, 1/2)": [32, 32, 35, 35, 36, 36, 37, 37, 44, 44, 45, 45, 46, 46, 47, 47, 49, 49, 50, 50, 54, 54, 56, 56, 59, 59, 65, 65, 68, 68, 69, 69, 71, 71, 72, 72, 76, 76, 79, 79, 81, 81, 85, 85, 88, 88, 100, 100, 107, 107, 110, 110, 115, 115, 117, 117, 125, 125, 125, 125, 132, 132, 141, 141, 143, 143, 148, 148, 152, 152, 152, 152, 238, 238, 241, 241, 248, 248, 259, 259, 263, 263, 273, 273, 278, 278, 293, 293, 302, 302, 304, 304, 570, 570, 573, 573, 573, 573, 582, 582, 586, 586, 612, 612, 687, 687, 688, 688]}, "dispersion_cm-1": {"(ζ, 0, 0)": {"ζ = 0": [0, 0, 0, 22, 23, 24, 26, 33, 38, 41, 42, 43, 44, 47, 47, 50, 50, "…", 619, 625, 629, 687, 687, 688, 688], "ζ = 1/4*": [11, 17, 25, 29, 29, 33, 35, 36, 40, 42, 43, 43, 46, 47, 47, "…", 628, 686, 687, 687, 687], "ζ = 1/2": [17, 28, 31, 32, 34, 35, 36, 37, 40, 44, 46, 47, 47, 47, 48, "…", 625, 686, 687, 687, 687]}, "(0, ζ, 0)": {"ζ = 0": [0, 0, 0, 22, 23, 24, 26, 33, 38, 41, 42, 43, 44, 47, 47, 49, 50, "…", 625, 633, 687, 687, 688, 688], "ζ = 1/4*": [5, 6, 12, 16, 19, 29, 32, 33, 35, 38, 40, 42, 43, 46, 47, "…", 627, 633, 687, 687, 688, 688], "ζ = 1/2": [10, 10, 13, 13, 24, 24, 34, 34, 37, 37, 37, 37, 45, 45, 48, 48, 51, 51, 52, 52, 55, 55, 57, 57, 60, 60, 62, 62, 63, 63, "…", 567, 567, 613, 613, 630, 630, 687, 687, 688, 688]}, "(0, 0, ζ)": {"ζ = 0": [0, 0, 0, 22, 23, 24, 26, 33, 38, 41, 42, 43, 44, 47, 49, 49, 50, "…", 619, 635, 687, 687, 688, 688], "ζ = 1/4*": [16, 17, 27, 31, 34, 34, 38, 39, 40, 43, 43, 45, 46, 47, 47, "…", 614, 627, 686, 687, 688, 688], "ζ = 1/2": [25, 25, 33, 33, 38, 38, 42, 42, 43, 43, 45, 45, 47, 47, 50, 50, 54, 54, 55, 55, 59, 59, 60, 60, 61, 61, 65, 65, 66, 66, "…", 584, 584, 598, 598, 614, 614, 686, 686, 687, 687]}}, "density_of_states": {"bin_width_cm-1": 40, "percent_of_modes": [7, 29, 15, 13, 2, 1, 12, 6, 0, 0, 0, 0, 0, 0, 8, 3, 0, 4]}, "mean_frequency_cm-1": 196, "mean_frequency_by_element_cm-1": {"Cs": 67, "Zr": 234, "O": 315}, "debye_temperature_of_the_mean_frequency_K": 376, "widest_gap_cm-1": 249, "branch_groups": [{"branches": 72, "range_cm-1": [0, 173], "kinetic_energy_percent": {"Cs": 66, "O": 23, "Zr": 11}}, {"branches": 20, "range_cm-1": [236, 313], "kinetic_energy_percent": {"O": 91}}, {"branches": 12, "range_cm-1": [562, 635], "kinetic_energy_percent": {"O": 78, "Zr": 22}}, {"branches": 4, "range_cm-1": [686, 689], "kinetic_energy_percent": {"O": 100}}], "zero_point_energy_meV_per_atom": 36.5, "vibrational_free_energy_meV_per_atom": {"50 K": 35, "100 K": 28, "200 K": 4, "298 K": -31, "600 K": -179, "1000 K": -434}, "vibrational_entropy_J_per_K_mol_atoms": {"50 K": 7.8, "100 K": 17.1, "200 K": 29.8, "298 K": 38.3, "600 K": 54.7, "1000 K": 67.1}, "isochoric_heat_capacity_J_per_K_mol_atoms": {"50 K": 10.6, "100 K": 16.1, "200 K": 20.4, "298 K": 22.3, "600 K": 24.1, "1000 K": 24.6}, "isochoric_specific_heat_at_298_K_J_per_g_K": 0.292, "mean_on_site_force_constant_N_per_m": {"Cs": 43, "Zr": 505, "O": 131}, "rms_displacement_along_one_axis_at_298_K_Å": {"Cs": 0.151, "Zr": 0.118, "O": 0.162}, "rms_displacement_along_one_axis_at_0_K_Å": {"Cs": 0.048, "Zr": 0.041, "O": 0.074}, "rms_displacement_by_axis_at_298_K_Å": {"Cs": {"a": 0.148, "b": 0.16, "c": 0.146}, "Zr": {"a": 0.113, "b": 0.126, "c": 0.114}, "O": {"a": 0.156, "b": 0.172, "c": 0.158}}}, "structure": {"cell": {"a": 7.136, "b": 19.709, "c": 7.097, "beta": 112.64}, "sites": [["Cs", "4e", 0.1524, 0.0836, 0.2222], ["Cs", "4e", 0.2, 0.2173, 0.674], ["Cs", "4e", 0.2821, 0.0162, 0.7525], ["Cs", "4e", 0.3238, 0.6877, 0.3296], ["Zr", "4e", 0.2459, 0.6226, 0.8056], ["O", "4e", 0.0776, 0.6913, 0.6115], ["O", "4e", 0.0904, 0.595, 0.9724], ["O", "4e", 0.2872, 0.5481, 0.6387], ["O", "4e", 0.5018, 0.6661, 0.9875]], "relaxed_in": "r²SCAN+rVV10", "starting_structure": "a measured one from the Crystallography Open Database"}, "ground_state": {"method": "r²SCAN+rVV10", "program": "dft", "energy_above_hull_meV_per_atom": 0, "magnetic_order": "none"}, "notes_on_the_results": {"notes": ["The optical frequencies at Γ are without the shift of the longitudinal modes, which takes none above the highest.", "The zone's boundary is listed only where a wave doubles the cell. The softest mode there has 77% of its kinetic energy on Cs and 13% on Zr."]}, "run_times": {"this_property": ["r²SCAN+rVV10 single point, 249 runs: from 31 s (36 atoms, 32 k-points) to 4.8 min (72 atoms, 16 k-points) on 16 vCPUs (Intel Xeon), summing to 6.1 h.", "r²SCAN DFPT permittivity and Born charges with their ground state (36 atoms, 12 k-points, further k-points of its own for the field's response): 70 s on 16 vCPUs (Intel Xeon).", "phonopy, phonon spectrum and thermal properties from given force constants (36 atoms): 9 s on 4 vCPUs (AMD EPYC).", "phonopy, phonon density of states from given force constants (36 atoms): 3 s on 4 vCPUs (AMD EPYC).", "phonopy, phonon dispersion from given force constants (36 atoms): 3 s on 4 vCPUs (AMD EPYC).", "Together these used 98 vCPU-hours."]}}